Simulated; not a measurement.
{"formula": "ScVO2(SeO3)2", "space_group": "P2_1/c", "property": "point defect", "of": {"defect": "interstitial V"}, "method": {"name": "HSE06 supercell at one k-point, with the atoms held where r²SCAN left them after a search in PBEsol, and corrected for its size", "program": "VASP 6.6.1, with our DFT code for the band gap and the permittivities, and pydefect 0.10.1 for the correction"}, "notes": ["Charges from +5 to −1 were calculated, in a supercell of 96 atoms whose images lie 9.2 Å apart. There, at one mean-value k-point, away from Γ, VASP relaxed 35 defect structures with PBEsol, and then, with r²SCAN, the best at each charge that the defect held. A relaxation stops, often at its first step in the second functional, once it is predicted to gain under 4 meV more in the first or 8 meV in the second, and that gain is counted. One that runs out of steps may have up to 50 meV left. The size correction (after Kumagai and Oba) uses a static permittivity of 7.0 to 10.4 by axis.", "Only its likeliest places were calculated, so a lower one may have been missed. Only the nearest neighbours are listed, so longer bonds may be left out.", "The remaining notes are on the crystal's structure and ground state.", "A real form can lie above another if it is made at high pressure or temperature. DFT can also misrank two forms, as r²SCAN puts rutile above anatase, and hcp Co above bcc.", "In our tests on thirteen oxides of pentavalent V, the gap in r²SCAN was from 13% narrower than the measured one to 30% wider, and more often wider."], "caution": "Some of these results are doubtful; see the notes after them.", "structure": {"cell": {"a": 6.621, "b": 15.919, "c": 6.683, "beta": 92.87}, "sites": [["Sc", "4e", 0.0584, 0.1983, 0.3555], ["V", "4e", 0.3314, 0.0166, 0.3152], ["Se", "4e", 0.0417, 0.1049, 0.851], ["Se", "4e", 0.4338, 0.684, 0.9731], ["O", "4e", 0.0247, 0.1766, 0.0361], ["O", "4e", 0.07, 0.1818, 0.6776], ["O", "4e", 0.1205, 0.0688, 0.3676], ["O", "4e", 0.2088, 0.5809, 0.6926], ["O", "4e", 0.2511, 0.6836, 0.1374], ["O", "4e", 0.37, 0.2177, 0.3828], ["O", "4e", 0.4242, 0.0618, 0.1301], ["O", "4e", 0.4956, 0.5723, 0.9694]], "relaxed_in": "r²SCAN", "starting_structure": "a measured one from the Crystallography Open Database"}, "values": {"host_band_gap_eV": 3.96, "stable_charges": [5, 4, 2, -1], "transition_levels": [{"charges": "+5/+4", "above_valence_band_eV": 0.12, "below_conduction_band_eV": 3.84}, {"charges": "+4/+2", "above_valence_band_eV": 0.91, "below_conduction_band_eV": 3.05}, {"charges": "+2/-1", "above_valence_band_eV": 2.59, "below_conduction_band_eV": 1.37}]}, "ground_state": {"method": "r²SCAN", "program": "our DFT code", "energy_above_hull_meV_per_atom": 7, "magnetic_order": "none"}, "notes_on_the_results": {"notes": ["VASP then ran HSE06 on seven of the defect's structures and on the perfect cell, with the atoms held. Those are the states that were stable in r²SCAN or might become so, with any other spin that lay lowest in PBEsol but that neither of the two could hold, and the hybrid hasn't tested any other charge. The valence-band top is the perfect cell's highest level, moved by r²SCAN's step from its k-point to the true top, and the gap of 4.0 eV is HSE06's by our DFT code.", "As the Fermi level rises through the gap, the defect's charge goes from +5 to +4, then +2, then −1. (+5/+4) lies 0.12 eV above the valence-band top and 3.84 eV below the conduction-band bottom. (+4/+2) lies 0.91 eV above the valence-band top and 3.05 eV below the conduction-band bottom. It takes more than one electron at once (negative U), and there the charge +3 lies 0.36 eV higher. (+2/−1) lies 2.59 eV above the valence-band top and 1.37 eV below the conduction-band bottom. It takes more than one electron at once (negative U), and there the charge +1 lies 0.43 eV higher and 0 lies 0.86 eV higher.", "Counting from the valence-band top, the study from r²SCAN's energies, in the same gap, has (+5/+4) at 0.52 eV; (+4/+3) at 1.10 eV; (+3/+2) at 1.24 eV; (+2/+1) at 2.53 eV; (+1/0) at 2.62 eV; (0/−1) at 2.87 eV.", "At a charge of +2, with three unpaired electrons and 81% of the atoms' spin on three V, it has 4 O at 1.71 to 2.05 Å, and one O atom has moved 1.8 Å towards it. At a charge of +4, with one unpaired electron and 74% of the atoms' spin on one V, it has 4 O at 1.67 to 1.87 Å, and one Se atom has moved 1.1 Å away from it. At a charge of +5, it has 4 O at 1.65 to 1.79 Å, and one Se atom has moved 1.1 Å away from it. At a charge of −1, with four unpaired electrons and 86% of the atoms' spin on four V, it has 4 O at 1.75 to 2.08 Å, and one O atom has moved 1.7 Å towards it.", "At a charge of +3, HSE06 leaves a force of 2.8 eV/Å, net of any in the perfect cell, on an atom of a localised state that misses being stable by 0.36 eV, so that state might gain up to some tenths of an eV by relaxing.", "Where V has a partly filled d or f shell, its levels are less sure, since its structures and spins come from semilocal functionals, and a hybrid too can misplace such a shell. That near the valence-band top, and at so high a charge, (+5/+4) may not lie in the gap at all, given the error of the correction for the cell's size. At a charge of +5 the correction for the cell's size is 4.1 eV. It takes the charge as a point, and hasn't been tested here at so high a charge, so what rests on that state is less sure than usual.", "In r²SCAN another spin lay about as low at a charge of +1 and −1. The hybrid may not have been run with that spin, so such a charge may be more stable than it seems here.", "In the study in r²SCAN, the last hole at a charge of +5 is bound hardly more deeply, if at all, than one that traps itself in the perfect crystal, which gains 0.47 eV with its self-interaction avoided. So it may belong or pass to the host, and that charge may not be stable. In such a compound of V, HSE06's gap may be too wide as well as too narrow, and the levels' depths err with it.", "The remaining notes are on the crystal's structure and ground state.", "The crystal lies 7 meV per atom above another structure of this formula, a measured one (COD 4336278) in space group P2_1/c too but with its atoms arranged differently."], "on_the_method": {"known_error": "This sort of defect wasn't checked systematically, but donors' levels deeper than 0.1 eV were 0.3 eV from measured ones on average, and anion vacancies' 0.5 eV."}}, "run_times": {"this_property": ["Our DFT code, r²SCAN single point (48 atoms, 16 k-points): 14 s on 16 vCPUs (AMD EPYC).", "Our DFT code, HSE06 single point with band energies (48 atoms, 16 k-points, bands at 1 k-point): 7.8 min on 32 vCPUs (AMD EPYC).", "Our DFT code, r²SCAN single point with band energies (48 atoms, 30 k-points, bands at 4 k-points): 20 s on 16 vCPUs (AMD EPYC).", "Our DFT code, r²SCAN DFPT Γ-point phonons, permittivity and Born charges with their ground state (48 atoms, 24 k-points, further k-points of its own for the field's response): 5.2 min on 16 vCPUs (AMD EPYC).", "pydefect, finite-size charge corrections, 47 runs: 2 to 4 s each on 4 vCPUs, summing to 2.1 min.", "Its runs, timed or not, include those on the perfect crystal, and the semilocal search for the defect's structures."]}}